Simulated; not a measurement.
{"material": "amorphous SiO₂/largely crystalline HfO₂ with an oxide layer of 75% Mg and 25% Ga", "family": "dipole layers between amorphous silica and largely crystalline hafnia", "design": {"dopant": "Ga", "codopant": "Mg", "share": 75}, "added_cations_1e14_per_cm2": {"Ga": 1.81, "Mg": 5.44}, "method": "Learned potentials made this structure. NEP89 quenched the two films, and PET-MAD relaxed them, and then, with every mass set to 25 u, melted the middle of the stack at 5000 K, held it at 3200 K for 4.5 ps, cooled it to 1400 K in 9 ps and then to 100 K, and relaxed it. r²SCAN at 500 eV (PAW, Γ point, dipole correction) then relaxed it for up to 12 steps, towards 0.12 eV/Å. Atoms tagged 0 stayed where the potentials put them, and those tagged 2 moved as one body. The undoped stacks' and crystalline oxides' values were calculated beforehand in the DFT code, with the same PAW files. A threshold shift is the vacuum step of a blank, which is the same stack with a layer of HfO₂, less this stack's.", "check_against_measurements": "This method missed its check: for six elements, differences between mean shifts were 0.32 V off, where 0.25 was allowed and predicting no change gives 0.44. That supports a large change's direction, and not its size. The other quantities are unchecked. No measured shift was compared for Ga.", "limits": "There is no silicon channel, gate metal or fixed charge, and the layer was put at the interface by hand. The potentials have no explicit long-range electrostatics. PET-MAD's energies favour large dipoles more than r²SCAN's do, so it probably exaggerates differences between layers. The slab's free faces can set its gap. The melt's height is fixed by an assumed volume for each oxide, which the added thickness mostly repeats.", "note": "This is one small glass. Its step scatters from glass to glass by 0.6 to 1.2 V, depending on the layer, so only the mean of many is a prediction. A state's shares are as the DFT code divides it among the atoms, and another division would give other shares.", "zero_of_the_shifts": "The blank only adds HfO₂ to HfO₂, which should shift nothing, yet its vacuum step lies 0.26 ± 0.05 V from that of the stack with no layer, for an unknown cause. So the zero of these shifts is unsure by about that much, and those from the blank were mostly more negative than the measured ones. This layer's mean shift is negative from the blank and positive from the stack with no layer, so the calculation doesn't show which way it moves a threshold.", "threshold_shift_of_all_cells_V": {"mean": -0.257, "standard_error": 0.077, "cells": 128, "mean_from_the_stack_with_no_layer": 0.007}, "r2SCAN": {"vacuum_step_hafnia_less_silica_eV": -0.464, "slab_gap_eV": 4.092, "highest_filled_state_shares": {"O": 0.94, "Si": 0.0, "Hf": 0.05, "Mg": 0.01, "Ga": 0.0}, "lowest_empty_state_shares": {"O": 0.63, "Si": 0.12, "Hf": 0.13, "Mg": 0.06, "Ga": 0.06}, "threshold_shift_V": -1.144, "largest_force_left_eV_per_angstrom": 0.173, "dopants": {"Ga": {"effective_coordination_number": 3.91, "oxygen_bond_angstrom": 1.861, "share_of_its_oxygens_on_Si": 0.38, "share_of_its_oxygens_on_Hf": 0.62}, "Mg": {"effective_coordination_number": 4.26, "oxygen_bond_angstrom": 2.054, "share_of_its_oxygens_on_Si": 0.25, "share_of_its_oxygens_on_Hf": 0.75}}, "Si_O_Si_bridges": 46, "oxygens_on_one_Si": 5, "O_O_bonds": 0}, "structure_from_the_learned_potentials": {"cell_angstrom": [10.5, 10.5, 28.0], "elements": "O O O Si O Si O Si O O O Si Si O Si O Si O O Si O O O Si Si O O O Si Si O Si O Si O Si O Si O Si O O Si O Si O O O O Si O O O O O O O O O O Si O Si O Si O O O O O Si O Hf Hf O Hf O O O O O O Hf O Hf Hf O Hf O Hf O O O O O Hf Hf Hf O O Hf O Hf O O O O Hf Hf O O O Hf O O O Hf O O Hf O O O Hf O O O O O O Hf O Hf O O O Hf O O Hf O O Hf O Mg O O O O Mg Ga Mg Ga O Mg O O Mg Mg O O", "tags": "11101001101000111110100100000011100101010110010010110101001111001000111022211212212212111122111211121212112121212212112221222121211121221212122111111111111111111", "positions_angstrom": [[2.532, 5.767, 9.964], [4.16, 1.614, 12.221], [4.512, 0.513, 9.851], [3.048, 6.274, 8.499], [5.565, 5.767, 9.838], [3.704, 4.766, 6.034], [3.866, 1.414, 7.544], [4.741, 0.329, 11.411], [2.441, 7.672, 14.321], [5.513, 8.206, 5.419], [6.641, 5.25, 12.13], [8.765, 9.824, 6.352], [5.03, 0.634, 8.361], [2.208, 0.648, 5.595], [2.255, 9.464, 11.348], [6.287, 0.004, 11.645], [5.639, 7.209, 9.069], [8.354, 8.821, 11.434], [8.501, 1.605, 9.872], [8.962, 6.721, 6.543], [4.079, 6.322, 12.035], [8.94, 5.704, 7.823], [10.147, 10.12, 5.508], [2.496, 6.336, 11.458], [7.987, 1.631, 8.339], [7.657, 6.452, 5.573], [0.04, 3.918, 8.98], [5.44, 9.821, 7.47], [5.764, 9.775, 5.863], [8.961, 4.293, 8.619], [3.754, 9.644, 11.972], [6.784, 8.913, 11.563], [0.7, 1.383, 9.134], [3.611, 1.467, 5.944], [2.461, 5.691, 5.431], [5.242, 5.293, 11.341], [8.666, 0.412, 7.542], [8.917, 1.895, 11.398], [1.766, 6.825, 7.678], [0.891, 10.271, 9.13], [6.324, 6.992, 7.617], [8.32, 4.562, 10.142], [3.221, 2.942, 11.794], [6.371, 1.542, 8.411], [6.106, 6.777, 6.011], [9.19, 0.55, 12.203], [8.414, 3.063, 7.689], [5.112, 5.533, 5.608], [2.3, 9.794, 9.778], [1.471, 6.856, 6.069], [6.184, 8.278, 10.149], [10.209, 9.572, 10.003], [4.819, 0.511, 5.267], [1.409, 5.702, 12.472], [8.879, 8.308, 6.948], [4.432, 3.923, 11.36], [3.632, 4.993, 7.654], [3.628, 3.132, 5.622], [1.98, 7.864, 11.516], [10.366, 2.746, 11.346], [9.851, 9.624, 11.647], [6.003, 8.352, 12.888], [1.202, 9.896, 6.014], [1.726, 8.403, 5.534], [8.095, 4.535, 11.818], [1.096, 9.805, 7.618], [4.09, 7.516, 8.698], [7.354, 10.024, 5.535], [7.904, 2.911, 12.129], [2.264, 2.942, 10.476], [0.743, 2.779, 9.928], [10.402, 6.494, 5.801], [4.161, 9.308, 22.299], [9.418, 9.303, 22.311], [5.308, 0.555, 22.733], [5.773, 7.338, 17.175], [4.111, 0.24, 18.344], [0.382, 2.303, 20.914], [1.056, 10.273, 11.994], [5.634, 5.806, 20.914], [5.304, 4.057, 22.728], [4.878, 3.443, 15.003], [4.157, 5.804, 22.298], [8.164, 2.303, 20.728], [5.732, 0.617, 17.245], [1.499, 0.555, 21.196], [7.758, 4.083, 15.409], [2.732, 9.173, 18.596], [0.029, 4.032, 15.096], [8.417, 6.041, 18.613], [0.385, 9.304, 20.915], [8.159, 5.806, 20.727], [6.677, 9.325, 17.172], [1.962, 3.925, 18.916], [7.478, 4.062, 18.916], [1.494, 7.553, 21.192], [9.083, 5.554, 15.438], [3.08, 2.123, 18.567], [4.019, 7.781, 18.008], [2.868, 0.559, 22.671], [0.365, 0.552, 17.303], [0.061, 7.549, 22.726], [5.972, 3.82, 16.467], [5.304, 7.555, 22.729], [9.907, 2.544, 17.45], [9.812, 5.22, 17.327], [8.122, 0.555, 22.689], [9.561, 9.493, 14.89], [4.158, 2.304, 22.3], [6.919, 0.624, 19.064], [2.907, 5.801, 20.709], [1.64, 9.419, 16.913], [1.495, 4.053, 21.193], [2.913, 9.315, 20.711], [1.961, 2.15, 16.883], [5.639, 9.308, 20.919], [8.278, 2.185, 18.638], [10.32, 7.25, 15.075], [2.864, 4.056, 22.667], [9.416, 2.3, 22.31], [0.379, 5.802, 20.91], [2.042, 5.695, 16.83], [8.119, 7.555, 22.684], [6.749, 4.055, 21.21], [0.061, 4.052, 22.728], [7.735, 6.543, 16.676], [2.911, 2.302, 20.71], [1.669, 0.591, 19.043], [2.865, 7.557, 22.661], [9.474, 0.449, 18.808], [8.315, 9.236, 18.556], [9.486, 9.405, 16.86], [9.413, 5.801, 22.309], [6.869, 7.474, 19.033], [8.118, 4.054, 22.684], [8.168, 9.312, 20.728], [0.996, 4.054, 17.012], [0.065, 0.552, 22.731], [1.722, 7.554, 19.155], [6.753, 0.556, 21.213], [10.183, 0.849, 15.308], [5.638, 2.305, 20.92], [6.748, 7.556, 21.21], [5.072, 0.385, 15.229], [3.96, 1.949, 14.357], [7.769, 9.833, 14.504], [4.857, 2.563, 17.72], [7.284, 1.968, 16.823], [9.202, 5.075, 12.864], [2.941, 6.015, 18.608], [0.882, 7.308, 13.476], [0.55, 4.003, 13.136], [6.052, 9.395, 14.612], [2.41, 3.101, 13.157], [8.997, 2.489, 15.595], [5.197, 5.441, 17.304], [5.262, 7.889, 15.306], [4.265, 7.555, 13.663], [1.676, 7.503, 16.158], [9.439, 7.649, 18.912], [10.154, 8.628, 12.998]]}, "structure_after_r2SCAN": {"cell_angstrom": [10.5, 10.5, 28.0], "elements": "O O O Si O Si O Si O O O Si Si O Si O Si O O Si O O O Si Si O O O Si Si O Si O Si O Si O Si O Si O O Si O Si O O O O Si O O O O O O O O O O Si O Si O Si O O O O O Si O Hf Hf O Hf O O O O O O Hf O Hf Hf O Hf O Hf O O O O O Hf Hf Hf O O Hf O Hf O O O O Hf Hf O O O Hf O O O Hf O O Hf O O O Hf O O O O O O Hf O Hf O O O Hf O O Hf O O Hf O Mg O O O O Mg Ga Mg Ga O Mg O O Mg Mg O O", "tags": "11101001101000111110100100000011100101010110010010110101001111001000111022211212212212111122111211121212112121212212112221222121211121221212122111111111111111111", "positions_angstrom": [[2.557, 5.642, 9.896], [4.101, 1.487, 12.184], [4.533, 0.451, 9.842], [3.048, 6.274, 8.499], [5.578, 5.742, 9.822], [3.704, 4.766, 6.034], [3.866, 1.414, 7.544], [4.736, 0.238, 11.407], [2.381, 7.528, 14.109], [5.513, 8.206, 5.419], [6.629, 5.165, 12.109], [8.765, 9.824, 6.352], [5.03, 0.634, 8.361], [2.208, 0.648, 5.595], [2.272, 9.362, 11.308], [6.289, -0.051, 11.636], [5.633, 7.184, 9.058], [8.352, 8.814, 11.25], [8.521, 1.572, 9.854], [8.962, 6.721, 6.543], [4.06, 6.206, 11.971], [8.94, 5.704, 7.823], [10.147, 10.12, 5.508], [2.501, 6.233, 11.369], [7.987, 1.631, 8.339], [7.657, 6.452, 5.573], [0.04, 3.918, 8.98], [5.44, 9.821, 7.47], [5.764, 9.775, 5.863], [8.961, 4.293, 8.619], [3.774, 9.504, 11.933], [6.797, 8.876, 11.474], [0.741, 1.403, 9.089], [3.611, 1.467, 5.944], [2.461, 5.691, 5.431], [5.242, 5.206, 11.303], [8.666, 0.412, 7.542], [8.937, 1.825, 11.377], [1.766, 6.825, 7.678], [0.935, 10.296, 9.112], [6.324, 6.992, 7.617], [8.309, 4.527, 10.13], [3.281, 2.851, 11.801], [6.371, 1.542, 8.411], [6.106, 6.777, 6.011], [9.233, 0.467, 12.147], [8.414, 3.063, 7.689], [5.112, 5.533, 5.608], [2.329, 9.819, 9.77], [1.471, 6.856, 6.069], [6.18, 8.298, 10.057], [10.234, 9.57, 9.909], [4.819, 0.511, 5.267], [1.366, 5.557, 12.288], [8.879, 8.308, 6.948], [4.496, 3.802, 11.308], [3.632, 4.993, 7.654], [3.628, 3.132, 5.622], [2.0, 7.757, 11.331], [10.38, 2.688, 11.316], [9.86, 9.541, 11.524], [6.043, 8.206, 12.743], [1.202, 9.896, 6.014], [1.726, 8.403, 5.534], [8.073, 4.462, 11.79], [1.096, 9.805, 7.618], [4.09, 7.516, 8.698], [7.354, 10.024, 5.535], [7.936, 2.843, 12.112], [2.268, 2.937, 10.505], [0.771, 2.781, 9.905], [10.402, 6.494, 5.801], [4.344, 8.983, 21.945], [9.601, 8.978, 21.957], [5.491, 0.23, 22.379], [5.896, 7.032, 16.909], [4.261, -0.033, 18.079], [0.565, 1.978, 20.56], [1.058, 10.134, 11.976], [5.817, 5.482, 20.56], [5.487, 3.733, 22.374], [4.939, 3.226, 14.918], [4.34, 5.48, 21.944], [8.347, 1.978, 20.374], [5.888, 0.338, 16.997], [1.682, 0.23, 20.842], [7.846, 3.721, 15.09], [2.883, 8.889, 18.274], [0.086, 3.716, 14.812], [8.577, 5.706, 18.276], [0.568, 8.98, 20.562], [8.342, 5.482, 20.373], [6.832, 9.014, 16.835], [2.071, 3.562, 18.557], [7.617, 3.734, 18.558], [1.677, 7.229, 20.838], [9.122, 5.208, 15.082], [3.254, 1.83, 18.224], [4.24, 7.561, 17.805], [3.051, 0.235, 22.318], [0.497, 0.219, 16.985], [0.244, 7.224, 22.372], [6.126, 3.602, 16.296], [5.487, 7.23, 22.375], [10.126, 2.22, 17.142], [9.945, 4.905, 17.0], [8.305, 0.23, 22.335], [9.589, 9.264, 14.609], [4.342, 1.98, 21.947], [7.117, 0.29, 18.747], [3.09, 5.477, 20.355], [1.79, 9.144, 16.592], [1.678, 3.728, 20.84], [3.096, 8.991, 20.357], [2.323, 1.934, 16.363], [5.822, 8.983, 20.565], [8.477, 1.864, 18.307], [10.288, 7.004, 14.856], [3.048, 3.731, 22.313], [9.599, 1.976, 21.957], [0.562, 5.477, 20.557], [2.168, 5.424, 16.492], [8.302, 7.231, 22.33], [6.932, 3.731, 20.856], [0.244, 3.727, 22.374], [7.733, 6.069, 16.365], [3.095, 1.978, 20.356], [1.818, 0.332, 18.665], [3.048, 7.232, 22.307], [9.645, 0.125, 18.5], [8.459, 8.917, 18.237], [9.635, 9.126, 16.556], [9.596, 5.476, 21.956], [7.052, 7.176, 18.699], [8.301, 3.729, 22.33], [8.351, 8.988, 20.374], [1.148, 3.787, 16.684], [0.248, 0.227, 22.377], [1.896, 7.239, 18.772], [6.937, 0.231, 20.859], [10.329, 0.563, 15.007], [5.821, 1.98, 20.566], [6.932, 7.231, 20.857], [5.091, 0.121, 15.11], [3.618, 1.896, 14.665], [7.811, 9.692, 14.262], [5.072, 2.274, 17.512], [7.459, 1.662, 16.539], [9.179, 5.044, 12.819], [3.235, 5.738, 18.216], [0.832, 7.105, 13.294], [0.645, 3.815, 12.952], [6.12, 9.176, 14.498], [2.463, 3.046, 13.157], [9.107, 2.17, 15.297], [5.19, 5.167, 17.172], [5.285, 7.638, 15.093], [4.212, 7.538, 13.493], [1.607, 7.228, 15.964], [9.596, 7.328, 18.504], [10.126, 8.396, 12.744]]}, "run_times": ["melt and quench of 2 cells with the learned potential PET-MAD, 64 runs (161 atoms): 2,047 to 5,762 s each on 4 vCPUs (AMD EPYC, Intel Xeon).", "r²SCAN relaxation, 128 runs (161 atoms): 95 to 1,109 s each on 16 vCPUs (AMD EPYC, Intel Xeon).", "HSE06 single point, 4 runs (161 atoms): 437 to 727 s each on 16 vCPUs (AMD EPYC, Intel Xeon)."]}